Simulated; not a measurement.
{"formula": "Na3IrF6", "space_group": "P2_1/c", "property": "refractive index and optical absorption", "method": {"name": "r²SCAN by independent particles, moved to HSE06's gap, without excitons, local fields, phonons or spin–orbit coupling", "program": "dft", "known_error": "In our tests on 54 crystals with direct gaps over 1.2 eV, it missed the refractive index measured below the gap by 3% on average, while Abbe numbers were about a quarter too high, and absorption near the edge was often only half the measured."}, "notes": ["If p, d or f levels of Ir form a band edge, spin–orbit coupling mixes them, which can brighten a weak or forbidden transition, though not one that parity forbids.", "If this gap lies between the filled and the empty d levels of Ir, excitations within that shell can absorb light far below it.", "The onsets share the error of HSE06's gap. We have no test on such crystals, and in our tests on nine compounds of Pd, Pt or Ir without moments, none an oxide, fluoride or chloride, HSE06 missed the measured gap by 0.3 eV on average, either way.", "The remaining notes are on the crystal's structure and ground state.", "In our tests on compounds of Rh, Ir, Pd, Pt or Au with oxygen or a halogen, the gap in r²SCAN was typically 30 to 50% narrower than HSE06's, which may itself be too wide.", "With spin–orbit coupling a gap in r²SCAN is usually too narrow, so it needn't be nearer the real one than the gap without."], "caution": "Some of these results are doubtful; see the notes after them.", "values": {"refractive_index_at_long_wavelengths": 1.49, "electronic_permittivity": 2.23, "refractive_index_at_589_nm": 1.5, "birefringence_at_long_wavelengths": 0.004, "birefringence_at_589_nm": 0.004, "abbe_number": 70, "onset_of_direct_absorption_at_1_per_μm_eV": 4.89, "onset_above_band_gap_eV": 0.11, "onset_of_direct_absorption_at_10_per_μm_eV": 8.87, "direct_absorption_at_589_nm_per_μm": 0, "efficiency_of_an_ideal_solar_cell_0.5_μm_thick_by_direct_absorption_percent": 0.0}, "structure": {"cell": {"a": 5.51, "b": 5.787, "c": 9.607, "beta": 124.2}, "sites": [["Na", "2a", 0, 0, 0], ["Na", "4e", 0.2221, 0.0655, 0.7434], ["Ir", "2d", 0.5, 0, 0.5], ["F", "4e", 0.1428, 0.1814, 0.4413], ["F", "4e", 0.249, 0.7126, 0.4235], ["F", "4e", 0.3971, 0.0652, 0.2663]], "relaxed_in": "r²SCAN", "starting_structure": "a guess, made by putting other elements into another crystal's structure, and relaxing or resizing it with learned potentials"}, "ground_state": {"method": "r²SCAN", "program": "dft", "energy_above_hull_meV_per_atom": 4, "magnetic_order": "none"}, "notes_on_the_results": {"notes": ["Every transition is moved up by 1.67 eV, which makes the least direct gap 4.79 eV, as in HSE06. That is also its band gap.", "The transition across r²SCAN's least direct gap, at Γ, is forbidden or nearly so: its Kane energy 2|p|²/m is under 0.01 eV. No transition at that point up to 3.0 eV higher has a mean Kane energy of 1 eV.", "Up to 12 eV, the mean ε₂, smoothed by 0.1 eV, has peaks of 0.14 at 5.0 eV, 3.2 at 9.3 eV and 6.6 at 10.3 eV.", "Spin–orbit coupling, which is left out, narrows the least direct gap by 0.30 eV, and may move the onsets by as much."]}, "run_times": {"this_property": ["HSE06 single point with band energies (20 atoms, 24 k-points, bands at 4 k-points): 15 s on 16 vCPUs (AMD EPYC).", "r²SCAN single point with independent-particle optics (20 atoms, 72 k-points, 36-point k-mesh for the optics, 153 bands, k·p interpolation between the k-points): 88 s on 4 vCPUs (Intel Xeon).", "r²SCAN single point with independent-particle optics (20 atoms, 72 k-points, 1 k-point for the optics, 41 empty bands): 40 s on 4 vCPUs (Intel Xeon).", "Together these used 13 vCPU-minutes."]}}